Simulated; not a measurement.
{"formula": "Cu[B(OH)4]Cl", "space_group": "P4/n", "property": "electronic permittivity and Born charges", "method": {"name": "HSE06 perturbation theory, with the ions held, on the structure from r²SCAN, in its magnetic order and averaged over that order's domains", "program": "dft", "known_error": "In our tests of HSE06 on 15 magnetic insulators, beside four in which it gave no value or didn't finish, the electronic permittivity was typically 6% from the measured one, and no crystal's mean error was much over 10%, except in two compounds of Eu, whose values were 20 and 51% too high, but no tested crystal was molecular or hydrogen-bonded."}, "notes": ["The indices and the reflectance, at normal incidence, hold well below the gap and above the vibrations, and the polarisability is by Clausius and Mossotti's relation. A single permittivity is a mean over directions, and the single index and the reflectance follow from the mean electronic permittivity. The principal indices are listed lowest first, and the birefringence is their spread.", "Tensors have x along a and y in the plane of a and b, and a Born tensor is that of the atom at its site's listed position, with a row for each direction of the field.", "The structure's stability wasn't tested in HSE06.", "The remaining notes are on the crystal's structure and ground state.", "r²SCAN can choose the wrong magnetic order, or give one to a crystal that really has none."], "caution": "Some of these results are doubtful; see the notes after them.", "values": {"electronic_permittivity": 2.74, "refractive_index": 1.66, "principal_refractive_indices": [1.608, 1.68, 1.68], "birefringence": 0.072, "reflectance_below_the_gap": 0.061, "electronic_polarisability_Å3_per_formula_unit": 9.36, "electronic_permittivity_tensor": [[2.82, 0, 0], [0, 2.82, 0], [0, 0, 2.59]], "born_charges_e": [{"site": "Cu", "mean": 2.12, "tensor": [[2.23, 0.05, 0], [-0.05, 2.23, 0], [0, 0, 1.92]]}, {"site": "H", "mean": 0.56, "tensor": [[0.85, -0.19, -0.2], [-0.25, 0.38, 0.11], [-0.15, 0.06, 0.45]]}, {"site": "B", "mean": 2.38, "tensor": [[2.55, -0.09, 0], [0.09, 2.55, 0], [0, 0, 2.03]]}, {"site": "O", "mean": -1.38, "tensor": [[-1.84, -0.03, -0.34], [0.01, -1.19, 0.26], [-0.25, 0.22, -1.1]]}, {"site": "Cl", "mean": -1.24, "tensor": [[-1.18, 0.02, 0], [-0.02, -1.18, 0], [0, 0, -1.36]]}]}, "measured": ["Measured: refractive index 1.692 (bandylite, at 589 nm, single listed value)."], "structure": {"origin_choice": 2, "cell": {"a": 6.131, "c": 5.672}, "sites": [["Cu", "2c", 0.25, 0.25, 0.1275], ["H", "8g", 0.0651, 0.5941, 0.245], ["B", "2a", 0.25, 0.75, 0], ["O", "8g", 0.0632, 0.8056, 0.8496], ["Cl", "2c", 0.25, 0.25, 0.6426]], "relaxed_in": "r²SCAN", "starting_structure": "a measured one from the Crystallography Open Database"}, "ground_state": {"method": "r²SCAN", "program": "dft", "energy_above_hull_meV_per_atom": 3, "magnetic_order": "antiferromagnetic"}, "notes_on_the_results": {"notes": ["Where the gap without exact exchange is narrow or closed, as it is here, HSE06's electronic permittivity can be far off.", "The remaining notes are on the crystal's structure and ground state.", "Without a U, the gap in r²SCAN of a compound with moments on an open d shell can be several times too narrow."]}, "run_times": {"this_property": ["HSE06 single point (44 atoms, 16 k-points, spin-polarised): 32 s on 16 vCPUs (AMD EPYC).", "HSE06 DFPT permittivity and Born charges with their ground state (44 atoms, 16 k-points, further k-points of its own for the field's response, spin-polarised): 13 min on 32 vCPUs (Intel Xeon).", "Together these used 7.0 vCPU-hours."]}}